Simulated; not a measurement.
{"formula": "Na4Ag3PbF12", "space_group": "Im-3", "property": "band gap", "method": {"name": "HSE06, without phonons or spin–orbit coupling, but for the values that name the coupling", "program": "dft", "known_error": "We have no test on such magnets, and in our tests on 44 magnetic insulators of 3d metals HSE06 missed the measured gap by 0.7 eV on average."}, "notes": ["The least direct gap is taken within one spin.", "That is with the moments along c, and is only an estimate, since a magnet's band edges may be other states in the two methods.", "The remaining notes are on the crystal's structure and ground state.", "r²SCAN can choose the wrong magnetic order, or give one to a crystal that really has none."], "caution": "The crystal's structure or ground state is in some doubt; see the notes after the results.", "values": {"band_gap_eV": 3.05, "gap_type": "between opposite spins", "valence_top_at": "H", "conduction_bottom_at": "N", "least_direct_gap_eV": 3.64, "least_direct_gap_at": "H", "band_gap_with_spin_orbit_eV": 3.03, "sizes_of_the_largest_moments_within_atomic_spheres_μB": {"Ag": 0.6}}, "structure": {"cell": {"a": 8.169}, "sites": [["Na", "8c", 0.25, 0.25, 0.25], ["Ag", "6b", 0, 0.5, 0.5], ["Pb", "2a", 0, 0, 0], ["F", "24g", 0, 0.1641, 0.3036]], "relaxed_in": "r²SCAN", "starting_structure": "a calculated one from the Alexandria database"}, "ground_state": {"method": "r²SCAN", "program": "dft", "energy_above_hull_meV_per_atom": 26, "band_gap_eV": 1.34, "band_gap_with_spin_orbit_eV": 1.31, "magnetic_order": "ferromagnetic", "kind_of_order_is_decided_in_this_method": false}, "notes_on_the_results": {"notes": ["The valence top is in the majority spin, and the conduction bottom in the other.", "The gap with spin–orbit coupling is HSE06's, less the 0.02 eV that the coupling takes from the gap in r²SCAN on this structure.", "The remaining notes are on the crystal's structure and ground state.", "The magnetic order is undecided, since the lowest states are too close to rank with confidence."]}, "run_times": {"this_property": ["HSE06 single point with band energies (20 atoms, 3×3×3 k-mesh, bands at 3 k-points, spin-polarised): 40 s on 16 vCPUs (Intel Xeon)."]}}